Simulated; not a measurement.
{"material": "amorphous B₄₂Si₃₀C₂₁H₇ at 2.500 g/cm³", "nominal_atomic_percent": {"B": 42.0, "C": 21.0, "H": 7.0, "Si": 30.0}, "how_its_cells_were_made": "Learned potentials (NEPs) cooled 6 melts of about 104 atoms (starting temperature 2700 to 3500 K) at 6 to 120 K/ps, at the stated density. Of several coolings of each, the amorphous one of lowest energy was annealed by the learned potential PET-MAD. The amorphous ones were 3 from NEP89 and 3 from the NEP fitted to PBEsol. VASP, in r²SCAN+rVV10 without spin, then relaxed each glass's atoms at 0 K. Springs hindered gas molecules from forming while it was hot. The density is an input. So fast a quench leaves far more dangling bonds than a real film has, and the composition may really crystallise or unmix.", "cell": "Number 2 of 6. One cell's values scatter about the glass's.", "atoms_in_the_cell": {"B": 45, "C": 22, "H": 7, "Si": 32}, "structure": {"method": "A learned potential's quench, last relaxed in r²SCAN+rVV10 by our DFT code.", "cubic_cell_side_angstrom": 10.324, "positions_angstrom": {"B": [[2.63, 4.34, 1.23], [2.94, 4.07, 9.74], [5.25, 4.36, 3.17], [2.74, 7.02, 3.44], [4.06, 9.46, 2.27], [5.17, 7.05, 1.69], [6.56, 6.1, 1.12], [6.65, 4.49, 2.05], [1.19, 0.53, 6.84], [4.61, 8.41, 0.95], [5.76, 8.71, 2.23], [8.07, 6.77, 1.33], [0.55, 9.11, 4.98], [0.12, 7.96, 0.03], [9.37, 7.75, 1.48], [4.3, 6.25, 3.06], [1.45, 4.91, 9.07], [3.9, 4.81, 2.27], [1.48, 5.62, 1.15], [4.15, 0.68, 1.62], [1.64, 7.3, 0.69], [9.22, 6.74, 0.04], [7.13, 6.94, 4.3], [5.15, 3.74, 1.54], [6.08, 4.64, 0.32], [0.59, 8.12, 1.86], [4.98, 6.27, 0.21], [4.02, 9.81, 0.2], [1.49, 6.74, 2.36], [5.84, 9.33, 0.12], [4.85, 2.09, 1.34], [4.16, 4.83, 0.47], [4.13, 7.38, 4.33], [0.63, 6.19, 10.08], [7.66, 7.18, 9.81], [5.51, 3.51, 4.62], [2.27, 9.61, 4.9], [5.53, 10.14, 4.89], [7.28, 6.01, 2.77], [4.91, 9.0, 3.85], [5.71, 7.26, 3.26], [2.58, 3.78, 3.08], [3.18, 8.84, 3.65], [3.61, 3.49, 4.32], [5.29, 0.78, 0.27]], "C": [[5.31, 0.93, 7.46], [8.96, 4.06, 8.47], [4.18, 5.66, 7.37], [6.65, 6.44, 5.72], [9.53, 6.89, 6.81], [4.16, 3.03, 5.6], [8.37, 1.67, 6.5], [7.04, 6.44, 8.57], [7.68, 9.13, 7.17], [7.97, 1.21, 9.11], [6.33, 3.7, 7.45], [2.61, 0.18, 6.21], [7.18, 8.73, 10.02], [10.22, 9.1, 9.21], [1.98, 7.71, 7.25], [3.51, 2.98, 8.65], [0.13, 9.8, 6.34], [8.72, 4.41, 5.41], [0.75, 1.53, 8.08], [4.81, 8.28, 7.46], [1.22, 4.61, 7.29], [3.03, 10.12, 9.25]], "H": [[6.49, 0.46, 4.54], [8.07, 2.34, 3.65], [10.23, 2.17, 4.54], [6.1, 2.53, 4.22], [8.46, 10.1, 4.59], [7.77, 7.98, 4.26], [2.66, 7.65, 0.2]], "Si": [[4.27, 1.11, 5.86], [1.78, 3.06, 8.07], [7.84, 2.91, 1.98], [4.5, 3.84, 7.27], [9.73, 5.0, 6.98], [2.41, 5.97, 7.65], [5.19, 6.8, 8.62], [6.83, 1.91, 7.57], [9.27, 2.15, 8.14], [6.82, 4.55, 5.81], [0.76, 4.68, 2.8], [7.32, 1.14, 0.56], [9.97, 7.3, 5.01], [1.15, 0.21, 9.48], [10.04, 3.08, 1.46], [8.69, 10.21, 6.06], [4.23, 1.27, 8.91], [8.31, 9.65, 8.89], [3.16, 9.12, 7.63], [2.73, 2.27, 1.75], [7.64, 9.24, 1.52], [4.87, 6.92, 6.14], [7.72, 7.24, 7.05], [8.9, 2.63, 5.05], [9.93, 4.52, 9.96], [2.0, 7.59, 5.32], [1.22, 9.6, 3.02], [7.14, 4.6, 8.83], [9.05, 5.53, 3.91], [0.87, 1.03, 1.38], [5.91, 9.6, 6.82], [0.24, 8.31, 7.54]]}}, "density": {"method": "It's an input.", "g_per_cm3": 2.5}, "pressure": {"method": "The static pressure at that density, in r²SCAN+rVV10 by our DFT code.", "known_error": "It was within 1.5 GPa of VASP's in 19 films. It depends on the quench, and isn't a prediction of a deposited film's stress.", "gpa": -0.7}, "thermal_conductivity": {"method": "Calculated by the harmonic theory of Allen and Feldman, in r²SCAN+rVV10 without spin, by our plane-wave PAW DFT code. That relaxed the cell's atoms again at its volume, to 0.003 eV/Å, and found its force constants by perturbation theory, at 500 eV and the k-point (¼, ¼, ¼). They were interpolated to 4×4×4 wavevectors. The long-ranged forces of the Born charges are left out in this cell, where the filled and empty levels at that k-point, which may be a defect's, lie within 0.5 eV, and the levels there are smeared by 0.05 eV. A mode's diffusivity sums its couplings to the others by the heat flux, and we gave that sum's delta function a Gaussian's standard deviation of 1.8 meV, which is four spacings of the lower half of the modes. The modes have Bose–Einstein statistics, and the structure is frozen at every temperature. Anharmonicity, the long free paths of sound waves, any electrons' heat and a film's interfaces are left out.", "known_error": "It failed its check, and can read far too low. For 17 films of silicon nitride, silicon and carbon at room temperature, it gave a median 0.7 of the measured value, and 0.4 to 1.0 for eight in ten. It told them apart no better than one constant does. Hydrogenated silicon came out at a third of the measured value, and a bulk diamond-like carbon at under a tenth. Three carbon films read 0.8 to 1.5 at room temperature, and 0.4 to 0.9 at 100 K.", "cautions": ["Some of these results are doubtful; see the notes after them."], "at_300_k_w_per_m_k": 1.15, "along_x_y_and_z_at_300_k_w_per_m_k": [1.28, 1.23, 0.954], "by_temperature_w_per_m_k": {"100 K": 0.456, "150 K": 0.724, "200 K": 0.919, "250 K": 1.06, "300 K": 1.15, "400 K": 1.28, "500 K": 1.34, "600 K": 1.39}, "notes_on_the_results": {"cautions": ["In this cell, halving or doubling the Gaussian changes the value at 100 K by 22%."]}}, "run_times": ["r²SCAN+rVV10 relaxation, perturbation theory and Allen–Feldman sums in our DFT code (106 atoms): 467 s on 16 vCPUs (AMD EPYC)."]}